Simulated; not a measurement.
{"formula": "Mg14CrBi", "space_group": "Amm2", "property": "electric field gradients and quadrupole couplings", "method": {"name": "r²SCAN", "program": "dft", "known_error": "In our tests on 74 crystals, none a known magnet or with a U, 83 quadrupole couplings lay typically 10% from the measured ones, but small ones can be far off, and in four salts with nearly degenerate d orbitals Fe's Mössbauer splittings were mostly 1.6 to 3 times too large."}, "notes": ["Spin–orbit coupling is left out, which can move the gradients at and beside Bi. In our tests it moved some heavy elements' by next to nothing, and Bi's in Bi₂Se₃ by over half.", "The gradients are those of the magnetic state, whose order, uneven filling of the orbitals or slight distortion can give a site a gradient or an asymmetry that the structure's symmetry forbids.", "The remaining notes are on the crystal's structure and ground state.", "r²SCAN puts the magnetic metals Cr, Fe and Co too low in energy beside many of their compounds, so one that has been made can seem unstable, most of all where that element is among its competing phases.", "r²SCAN can give a metal moments that are too large, or that the real one lacks, and can choose the wrong order."], "caution": "Some of these results are doubtful; see the notes after them.", "values": {"sites": null}, "structure": {"cell": {"a": 10.317, "b": 6.347, "c": 10.986}, "sites": [["Mg", "2a", 0, 0, 0], ["Mg", "2a", 0, 0, 0.4995], ["Mg", "4c", 0.2455, 0, 0.6691], ["Mg", "4c", 0.2533, 0, 0.1647], ["Mg", "4d", 0, 0.249, 0.2505], ["Mg", "4e", 0.5, 0.251, 0.7491], ["Mg", "8f", 0.2513, 0.2442, 0.9166], ["Cr", "2b", 0.5, 0, 0.9999], ["Bi", "2b", 0.5, 0, 0.502]], "relaxed_in": "r²SCAN", "starting_structure": "a calculated one from the Alexandria database"}, "ground_state": {"method": "r²SCAN", "program": "dft", "energy_above_hull_meV_per_atom": 70, "magnetic_order": "antiferromagnetic"}, "notes_on_the_results": {"notes": ["The gradients are for atoms at rest. Vzz is the tensor's principal value of largest size, in 10²¹ V/m², and η its asymmetry. C_Q is the size of eQVzz/h, for ²⁰⁹Bi, which has spin 9/2 and Q = −422 mb (arXiv:2503.19488). A site's number counts its element's sites in the structure's order. None is given as a value, since a gradient at Bi didn't settle.", "The gradient at Bi didn't settle, since its Vzz of about −11.30 changes by 3.49 on a coarser mesh of k-points.", "Vzz at other sites: Mg1 −0.11, Mg2 +0.03, Mg3 +0.44, Mg4 −0.14, Mg5 +0.08 (with η = 0.80, so of unsure sign), Mg6 +0.96, Mg7 +0.52, Cr +1.16. Vzz at Mg1, Mg2, Mg4 and Mg5 is unsure, since it changes much with the k-points.", "At another element's site that isn't called unsure, a coarser mesh of k-points may change the gradient by up to a quarter, or by 0.04 × 10²¹ V/m² where it is small."]}, "run_times": {"this_property": ["r²SCAN single point with electric field gradients, 2 runs (32 atoms, spin-polarised, 800 eV cutoff): 2.7 min (72 k-points) and 3.6 min (144 k-points) on 16 vCPUs."]}}